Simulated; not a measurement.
{"formula": "Cu3SbS3", "space_group": "P2_1/c", "property": "band gap", "method": {"name": "HSE06, without phonons or spin–orbit coupling, but for the values that name the coupling", "program": "dft", "known_error": "In our tests on 80 compounds of Cu or Ag, HSE06 missed the measured gap by 0.35 eV on average, and was usually too narrow."}, "notes": ["HSE06's band edges were sought on its k-mesh, at points where the ground state's bands lie at or near their edges, and where its own levels pointed to a narrower gap. So a place that symmetry doesn't fix is usually taken from those bands, and is only rough.", "The change that spin–orbit coupling makes to the gap is from HSE06 made self-consistent with it.", "Coordinates of k are in the reciprocal axes of the conventional cell."], "structure": {"cell": {"a": 7.771, "b": 10.202, "c": 13.441, "beta": 90.21}, "sites": [["Cu", "4e", 0.0541, 0.0477, 0.14], ["Cu", "4e", 0.1556, 0.5933, 0.7979], ["Cu", "4e", 0.2243, 0.1029, 0.575], ["Cu", "4e", 0.3046, 0.6064, 0.3273], ["Cu", "4e", 0.3388, 0.1038, 0.0474], ["Cu", "4e", 0.4376, 0.5339, 0.9006], ["Sb", "4e", 0.2138, 0.7466, 0.0546], ["Sb", "4e", 0.2867, 0.2425, 0.8028], ["S", "4e", 0.0568, 0.2365, 0.6713], ["S", "4e", 0.1807, 0.0741, 0.41], ["S", "4e", 0.1832, 0.0644, 0.9098], ["S", "4e", 0.3097, 0.5669, 0.6584], ["S", "4e", 0.3294, 0.5709, 0.1634], ["S", "4e", 0.4477, 0.7529, 0.9264]], "relaxed_in": "r²SCAN", "starting_structure": "a calculated one from the Materials Project"}, "values": {"band_gap_eV": 1.76, "gap_type": "indirect", "valence_top_at": "Γ", "conduction_bottom_at": "zone-boundary point k = (0, 0.5, 0)", "least_direct_gap_eV": 1.88, "least_direct_gap_at": "near k = (0, 0, 0.17)", "band_gap_with_spin_orbit_eV": 1.74, "least_direct_gap_with_spin_orbit_eV": 1.83}, "measured": ["Measured on Cu3SbS3 (phase not stated): band gap 1.83 eV (approximate value).", "Measured on Cu3SbS3 (I-43m): band gap 1.0 eV (approximate)."], "ground_state": {"method": "r²SCAN", "program": "dft", "energy_above_hull_meV_per_atom": 44, "band_gap_eV": 1.03, "band_gap_with_spin_orbit_eV": 1.01, "magnetic_order": "none"}, "run_times": {"this_property": ["HSE06 single point with band energies, 2 runs (56 atoms, 4 k-points): 63 s (bands at 3 k-points) and 2.2 min (bands at 7 k-points) on 32 vCPUs (AMD EPYC).", "HSE06+SOC single point with band energies (56 atoms, 4 k-points, bands at 3 k-points): 6.7 min on 32 vCPUs (AMD EPYC).", "Together these used 5.3 vCPU-hours."]}}